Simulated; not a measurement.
{"material": "amorphous SiO₂/largely crystalline HfO₂ with an oxide layer of 75% Al and 25% Ge", "family": "dipole layers between amorphous silica and largely crystalline hafnia", "design": {"dopant": "Ge", "codopant": "Al", "share": 75}, "added_cations_1e14_per_cm2": {"Al": 5.44, "Ge": 1.81}, "method": "Learned potentials made this structure. NEP89 quenched the two films, and PET-MAD relaxed them, and then, with every mass set to 25 u, melted the middle of the stack at 5000 K, held it at 3200 K for 4.5 ps, cooled it to 1400 K in 9 ps and then to 100 K, and relaxed it. r²SCAN at 500 eV (PAW, Γ point, dipole correction) then relaxed it for up to 12 steps, towards 0.12 eV/Å. Atoms tagged 0 stayed where the potentials put them, and those tagged 2 moved as one body. The undoped stacks' and crystalline oxides' values were calculated beforehand in the DFT code, with the same PAW files. A threshold shift is the vacuum step of a blank, which is the same stack with a layer of HfO₂, less this stack's.", "check_against_measurements": "This method missed its check: for six elements, differences between mean shifts were 0.32 V off, where 0.25 was allowed and predicting no change gives 0.44. That supports a large change's direction, and not its size. The other quantities are unchecked. Measured with Al alone, in other stacks: +40 mV for each 10¹⁴/cm² (Suarez-Segovia et al., IEEE Electron Device Letters), and +0.12 V for 0.56 nm of its oxide (Zheng et al., IEEE Transactions on Electron Devices, 2022). No measured shift was compared for Ge.", "limits": "There is no silicon channel, gate metal or fixed charge, and the layer was put at the interface by hand. The potentials have no explicit long-range electrostatics. PET-MAD's energies favour large dipoles more than r²SCAN's do, so it probably exaggerates differences between layers. The slab's free faces can set its gap. The melt's height is fixed by an assumed volume for each oxide, which the added thickness mostly repeats.", "note": "This is one small glass. Its step scatters from glass to glass by 0.6 to 1.2 V, depending on the layer, so only the mean of many is a prediction. A state's shares are as the DFT code divides it among the atoms, and another division would give other shares.", "zero_of_the_shifts": "The blank only adds HfO₂ to HfO₂, which should shift nothing, yet its vacuum step lies 0.26 ± 0.05 V from that of the stack with no layer, for an unknown cause. So the zero of these shifts is unsure by about that much, and those from the blank were mostly more negative than the measured ones.", "threshold_shift_of_all_cells_V": {"mean": 0.224, "standard_error": 0.083, "cells": 125, "mean_from_the_stack_with_no_layer": 0.476}, "r2SCAN": {"vacuum_step_hafnia_less_silica_eV": -0.989, "slab_gap_eV": 4.13, "highest_filled_state_shares": {"O": 0.94, "Si": 0.0, "Hf": 0.06, "Al": 0.0, "Ge": 0.0}, "lowest_empty_state_shares": {"O": 0.4, "Si": 0.0, "Hf": 0.58, "Al": 0.01, "Ge": 0.0}, "threshold_shift_V": 0.073, "largest_force_left_eV_per_angstrom": 0.069, "dopants": {"Al": {"effective_coordination_number": 4.08, "oxygen_bond_angstrom": 1.79, "share_of_its_oxygens_on_Si": 0.26, "share_of_its_oxygens_on_Hf": 0.68}, "Ge": {"effective_coordination_number": 3.93, "oxygen_bond_angstrom": 1.748, "share_of_its_oxygens_on_Si": 0.12, "share_of_its_oxygens_on_Hf": 0.88}}, "Si_O_Si_bridges": 42, "oxygens_on_one_Si": 13, "O_O_bonds": 0}, "structure_from_the_learned_potentials": {"cell_angstrom": [10.5, 10.5, 29.0], "elements": "O O O O O O O O O O Si O O Si O Si O Si Si Si O O Si O Si Si O O O O O O O O O Si Si Si Si O O O O Si Si Si Si O O O O O O Si O Si Si Si O Si Si O O O Si O O O O O O O O O Hf O O Hf O O O O Hf Hf O Hf Hf O O O O O O O Hf Hf Hf O O O Hf O O O O Hf O O O O O Hf Hf O O O O Hf O O O Hf Hf O O Hf Hf O O O Hf O Hf O O Hf Hf O Hf O Hf O O O Al O O O O Al O Ge Al O Al O O O O Al Al O Ge O O", "tags": "111111010110011001101100110001111110100000001100101011010100010101000000212212122222111121121111122112211112221212222211212122112222211111212211111111111111111111111", "positions_angstrom": [[2.542, 6.897, 11.957], [5.39, 6.016, 15.043], [8.508, 9.665, 10.338], [0.289, 0.289, 10.835], [0.439, 7.452, 13.586], [9.96, 5.313, 11.182], [4.453, 9.65, 6.84], [8.619, 5.322, 18.187], [8.537, 1.467, 6.391], [9.514, 3.798, 13.355], [3.462, 5.694, 11.405], [7.376, 3.233, 5.078], [0.946, 4.693, 7.08], [4.178, 3.059, 12.603], [5.617, 0.271, 10.713], [6.876, 3.673, 9.002], [5.668, 2.308, 6.603], [5.589, 0.684, 12.264], [2.063, 3.28, 10.482], [7.638, 4.477, 6.119], [7.641, 4.563, 10.107], [6.982, 2.108, 9.433], [7.037, 1.801, 5.863], [3.736, 7.984, 8.899], [0.065, 4.435, 12.386], [9.925, 10.136, 9.642], [4.227, 7.091, 6.492], [0.634, 2.072, 6.671], [2.06, 8.692, 6.973], [7.328, 8.152, 12.33], [4.116, 4.657, 12.451], [4.742, 6.373, 10.758], [8.522, 1.811, 11.992], [0.706, 3.07, 11.515], [7.917, 7.189, 14.53], [10.15, 5.696, 7.104], [9.745, 6.492, 18.184], [1.544, 3.213, 7.409], [5.978, 0.838, 9.25], [6.539, 0.26, 5.486], [0.088, 8.867, 8.806], [5.784, 6.479, 8.469], [7.687, 3.846, 7.617], [4.573, 2.698, 7.729], [7.134, 8.698, 13.845], [5.073, 7.376, 9.584], [0.469, 8.68, 7.224], [9.09, 5.178, 5.978], [8.327, 7.111, 10.269], [5.279, 3.87, 8.644], [6.136, 8.467, 10.049], [10.352, 9.984, 6.448], [2.494, 4.83, 10.404], [7.576, 8.409, 10.77], [9.738, 0.863, 8.578], [1.804, 6.62, 13.378], [5.798, 6.813, 6.861], [8.861, 5.652, 10.047], [4.536, 1.378, 8.685], [9.944, 0.983, 6.978], [3.575, 8.362, 7.31], [8.488, 9.566, 14.418], [6.461, 5.6, 6.032], [3.816, 2.688, 14.107], [6.073, 9.755, 6.703], [3.202, 2.496, 11.337], [9.519, 5.755, 8.597], [6.605, 8.215, 6.551], [3.15, 3.108, 7.068], [6.627, 10.364, 8.119], [1.504, 2.949, 8.997], [10.481, 7.232, 6.706], [4.588, 1.339, 22.104], [0.543, 9.53, 15.662], [1.086, 8.06, 23.494], [1.083, 9.314, 21.911], [2.538, 7.697, 16.851], [6.334, 5.476, 22.394], [9.923, 10.403, 20.18], [1.088, 6.589, 22.106], [6.334, 4.101, 23.864], [8.082, 9.316, 21.911], [9.835, 5.478, 22.394], [4.587, 2.809, 23.496], [6.718, 7.605, 19.819], [9.485, 1.262, 18.524], [0.936, 4.17, 19.813], [4.569, 2.416, 19.366], [8.085, 6.592, 22.104], [7.681, 2.079, 14.38], [0.792, 5.826, 18.529], [1.088, 4.063, 21.914], [10.232, 0.944, 13.61], [7.04, 4.748, 13.048], [2.198, 9.692, 17.081], [4.151, 0.948, 15.104], [0.344, 1.003, 15.543], [2.837, 1.661, 23.922], [2.835, 4.102, 23.872], [9.384, 2.025, 16.55], [7.463, 2.699, 16.29], [9.83, 1.662, 23.921], [2.837, 6.913, 23.922], [4.635, 6.696, 17.7], [6.196, 4.772, 20.135], [8.097, 4.171, 19.694], [8.0, 10.448, 18.224], [6.335, 9.353, 23.869], [8.086, 1.344, 22.095], [4.585, 6.591, 22.102], [3.663, 0.477, 17.895], [9.833, 0.226, 22.395], [4.315, 7.561, 15.632], [6.334, 6.91, 23.921], [9.835, 6.912, 23.92], [4.591, 9.315, 21.909], [4.582, 4.064, 21.913], [2.835, 0.227, 22.394], [9.745, 5.25, 20.408], [5.633, 9.27, 17.914], [1.084, 1.339, 22.111], [2.636, 6.886, 18.637], [4.587, 8.06, 23.494], [2.467, 0.356, 20.278], [2.836, 9.353, 23.863], [8.085, 2.81, 23.49], [5.823, 0.709, 18.437], [7.459, 2.534, 18.407], [8.085, 4.068, 21.908], [6.34, 1.659, 23.919], [8.084, 8.061, 23.495], [9.834, 4.104, 23.865], [6.338, 0.224, 22.393], [1.832, 2.788, 18.818], [0.635, 0.492, 17.718], [9.818, 8.025, 15.047], [8.023, 9.104, 19.788], [9.36, 7.78, 19.086], [1.085, 2.812, 23.498], [2.226, 1.253, 15.689], [2.836, 5.474, 22.399], [9.83, 9.354, 23.866], [6.443, 0.095, 20.243], [5.773, 1.497, 16.376], [4.595, 4.025, 20.109], [6.849, 10.45, 12.991], [5.788, 8.672, 14.672], [2.892, 6.817, 14.499], [3.811, 7.898, 19.834], [3.005, 1.567, 19.105], [1.294, 5.058, 13.191], [5.287, 7.867, 18.905], [10.27, 1.529, 11.904], [4.359, 0.295, 13.204], [8.374, 0.694, 13.502], [3.597, 9.566, 15.615], [7.535, 4.528, 15.782], [5.679, 2.363, 12.289], [9.933, 6.974, 16.646], [1.111, 9.734, 20.122], [7.865, 3.22, 12.968], [3.003, 5.045, 20.03], [6.96, 5.627, 14.537], [9.772, 2.856, 19.692], [1.53, 8.644, 18.851]]}, "structure_after_r2SCAN": {"cell_angstrom": [10.5, 10.5, 29.0], "elements": "O O O O O O O O O O Si O O Si O Si O Si Si Si O O Si O Si Si O O O O O O O O O Si Si Si Si O O O O Si Si Si Si O O O O O O Si O Si Si Si O Si Si O O O Si O O O O O O O O O Hf O O Hf O O O O Hf Hf O Hf Hf O O O O O O O Hf Hf Hf O O O Hf O O O O Hf O O O O O Hf Hf O O O O Hf O O O Hf Hf O O Hf Hf O O O Hf O Hf O O Hf Hf O Hf O Hf O O O Al O O O O Al O Ge Al O Al O O O O Al Al O Ge O O", "tags": "111111010110011001101100110001111110100000001100101011010100010101000000212212122222111121121111122112211112221212222211212122112222211111212211111111111111111111111", "positions_angstrom": [[2.458, 6.938, 12.014], [5.241, 6.082, 15.085], [8.461, 9.662, 10.282], [0.205, 0.283, 10.881], [0.31, 7.441, 13.662], [9.952, 5.329, 11.175], [4.453, 9.65, 6.84], [8.358, 5.486, 18.275], [8.537, 1.467, 6.391], [9.427, 3.877, 13.378], [3.361, 5.729, 11.436], [7.376, 3.233, 5.078], [0.946, 4.693, 7.08], [4.075, 3.092, 12.616], [5.603, 0.286, 10.722], [6.876, 3.673, 9.002], [5.668, 2.308, 6.603], [5.473, 0.713, 12.269], [1.976, 3.305, 10.501], [7.638, 4.477, 6.119], [7.637, 4.567, 10.108], [6.983, 2.108, 9.427], [7.037, 1.801, 5.863], [3.736, 7.984, 8.899], [0.004, 4.448, 12.398], [9.903, 10.13, 9.644], [4.227, 7.091, 6.492], [0.634, 2.072, 6.671], [2.06, 8.692, 6.973], [7.312, 8.249, 12.358], [4.017, 4.691, 12.476], [4.647, 6.365, 10.753], [8.424, 1.859, 12.045], [0.615, 3.07, 11.53], [7.776, 7.248, 14.564], [10.15, 5.696, 7.104], [9.508, 6.638, 18.291], [1.544, 3.213, 7.409], [5.978, 0.838, 9.25], [6.539, 0.26, 5.486], [0.088, 8.867, 8.806], [5.784, 6.479, 8.469], [7.687, 3.846, 7.617], [4.573, 2.698, 7.729], [7.008, 8.762, 13.875], [5.05, 7.354, 9.592], [0.469, 8.68, 7.224], [9.09, 5.178, 5.978], [8.301, 7.108, 10.318], [5.279, 3.87, 8.644], [6.1, 8.445, 10.082], [10.352, 9.984, 6.448], [2.378, 4.866, 10.444], [7.547, 8.419, 10.786], [9.738, 0.863, 8.578], [1.694, 6.642, 13.424], [5.798, 6.813, 6.861], [8.85, 5.664, 10.046], [4.536, 1.378, 8.685], [9.944, 0.983, 6.978], [3.575, 8.362, 7.31], [8.352, 9.626, 14.483], [6.461, 5.6, 6.032], [3.693, 2.729, 14.118], [6.073, 9.755, 6.703], [3.111, 2.526, 11.352], [9.519, 5.755, 8.597], [6.605, 8.215, 6.551], [3.15, 3.108, 7.068], [6.627, 10.364, 8.119], [1.504, 2.949, 8.997], [10.481, 7.232, 6.706], [4.306, 1.453, 22.19], [0.373, 9.612, 15.701], [0.803, 8.174, 23.58], [0.801, 9.428, 21.996], [2.349, 7.783, 16.91], [6.052, 5.59, 22.479], [9.681, 10.532, 20.253], [0.806, 6.703, 22.192], [6.052, 4.215, 23.949], [7.8, 9.43, 21.997], [9.553, 5.591, 22.479], [4.305, 2.922, 23.581], [6.489, 7.734, 19.895], [9.274, 1.37, 18.58], [0.664, 4.28, 19.901], [4.302, 2.537, 19.451], [7.803, 6.706, 22.189], [7.553, 2.146, 14.424], [0.538, 5.952, 18.63], [0.806, 4.177, 22.0], [10.104, 0.994, 13.664], [6.917, 4.784, 13.106], [2.004, 9.77, 17.138], [3.995, 0.983, 15.101], [0.176, 1.09, 15.618], [2.555, 1.775, 24.007], [2.553, 4.216, 23.958], [9.171, 2.089, 16.607], [7.258, 2.766, 16.338], [9.548, 1.776, 24.007], [2.555, 7.026, 24.007], [4.45, 6.785, 17.747], [5.921, 4.891, 20.215], [7.827, 4.3, 19.753], [7.771, 10.577, 18.31], [6.052, 9.466, 23.955], [7.804, 1.458, 22.181], [4.303, 6.705, 22.188], [3.427, 0.567, 18.002], [9.551, 0.34, 22.48], [4.166, 7.627, 15.697], [6.052, 7.024, 24.006], [9.553, 7.026, 24.005], [4.309, 9.429, 21.994], [4.3, 4.178, 21.998], [2.553, 0.34, 22.479], [9.473, 5.361, 20.489], [5.417, 9.377, 17.972], [0.802, 1.453, 22.196], [2.404, 6.988, 18.702], [4.305, 8.174, 23.579], [2.19, 0.47, 20.363], [2.553, 9.467, 23.948], [7.803, 2.924, 23.576], [5.568, 0.829, 18.502], [7.209, 2.66, 18.441], [7.803, 4.182, 21.994], [6.058, 1.773, 24.004], [7.802, 8.175, 23.58], [9.552, 4.218, 23.951], [6.055, 0.338, 22.479], [1.558, 2.883, 18.916], [0.428, 0.586, 17.758], [9.677, 8.087, 15.098], [7.771, 9.242, 19.873], [9.143, 7.926, 19.204], [0.803, 2.926, 23.584], [2.066, 1.306, 15.706], [2.554, 5.588, 22.484], [9.548, 9.467, 23.952], [6.174, 0.22, 20.311], [5.566, 1.558, 16.405], [4.325, 4.144, 20.196], [6.717, 10.506, 13.053], [5.637, 8.718, 14.671], [2.746, 6.862, 14.573], [3.603, 7.972, 19.884], [2.746, 1.671, 19.189], [1.232, 5.068, 13.209], [5.074, 7.962, 18.948], [10.165, 1.527, 11.941], [4.215, 0.33, 13.179], [8.244, 0.752, 13.561], [3.441, 9.629, 15.68], [7.381, 4.596, 15.836], [5.56, 2.389, 12.293], [9.718, 7.132, 16.753], [0.854, 9.828, 20.2], [7.79, 3.283, 13.029], [2.736, 5.151, 20.117], [6.814, 5.688, 14.581], [9.5, 2.986, 19.735], [1.317, 8.752, 18.926]]}, "run_times": ["melt and quench of 2 cells with the learned potential PET-MAD, 64 runs (165 atoms): 2,256 to 6,742 s each on 4 vCPUs (AMD EPYC, Intel Xeon).", "r²SCAN relaxation, 128 runs (165 atoms): 96 to 715 s each on 16 vCPUs (AMD EPYC, Intel Xeon).", "HSE06 single point, 4 runs (165 atoms): 383 to 537 s each on 16 vCPUs (AMD EPYC)."]}